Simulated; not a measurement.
{"formula": "Zn2Ga3Al4", "space_group": "C2/m", "property": "Bader charges", "method": {"name": "r²SCAN, with Bader's analysis of the density", "program": "our DFT code", "known_error": "In our tests on over 100 crystals, our DFT code's and VASP's mean charges of an element differed by 0.01 e in the median, and by about 0.3 e at most, in perchlorates, where our DFT code's match a calculation with all the electrons."}, "notes": ["Sites are numbered by element in the order of the structure's list, and are given only where an element's atoms differ by 0.05 e or more.", "A Bader charge is not an oxidation state: in a salt it's usually smaller, and in an alloy it also counts how the atoms share the space.", "Our own script averages the atoms' charges, and gives any maximum of the density on a bond between two like atoms of a non-metal or metalloid to those atoms.", "Electrons between the atoms, as in an electride, count as an atom's unless the density has a maximum there."], "structure": {"cell": {"a": 12.091, "b": 4.012, "c": 6.296, "beta": 109.32}, "sites": [["Zn", "4i", 0.3302, 0, 1.0003], ["Ga", "2a", 0, 0, 0], ["Ga", "4i", 0.1153, 0, 0.6669], ["Al", "4i", 0.2212, 0, 0.3294], ["Al", "4i", 0.4462, 0, 0.6724]], "relaxed_in": "r²SCAN", "starting_structure": "a calculated one from the Alexandria database"}, "values": {"mean_charges_e": {"Zn": -0.21, "Ga": -0.53, "Al": 0.5}, "charges_of_unlike_sites_e": {"Ga1": -0.62, "Ga2": -0.48}, "mean_basin_volumes_Å3": {"Zn": 15.8, "Ga": 18.7, "Al": 14.1}}, "ground_state": {"method": "r²SCAN", "program": "our DFT code", "energy_above_hull_meV_per_atom": 80, "magnetic_order": "none"}, "run_times": {"this_property": ["Our DFT code, r²SCAN single point with Bader charges (9 atoms, 640 k-points): 12 s on 16 vCPUs (AMD EPYC)."]}}